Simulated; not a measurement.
{"series": "A free film of polar orthorhombic (Pca2₁) Hf0.5Zr0.5O2 with (010) faces, 6 layers of cations thick, in a 2×1 cell, at its crystal's own lattice, bare, doped with 1 × (a dopant's neutral group) in the cell", "what_changes": "the dopant", "about": "These values are gathered from the members' own records, and the series may have further members that aren't given here. A pair of members is compared in the methods that have both. The methods disagree on it if two put it in opposite orders, each by more than any stated margin, and it's otherwise too close to tell if one is within that margin. Signs are counted likewise. A percentage is null where the mean size is within the margin. Agreement between methods doesn't show that they're right.", "quantities": [{"quantity": "the segregation energy from the middle to the top layer, in eV for each atom of the first-named dopant", "methods_and_checks": ["Single points, in VASP unless another code is named, on r²SCAN+rVV10 structures that the learned potential PET-MAD searched, at 0 K with static nuclei. One-shot HSE06 is HSE06's energy and levels on r²SCAN+rVV10's orbitals, without self-consistency. Each member is in the lowest form that was found to keep its phase and its dopants' depth, and their sites in those needn't be alike. r²SCAN+rVV10's segregation energies, against 4 estimated from annealed surfaces (Y in ZrO2 and Al2O3, Ca in MgO and Mg in Al2O3): 143% off on average (our mark is 50%), and 3 are too large in size; 4 of 4 have the right sign. This missed our marks. Their trends across dopants, and the solution energies, are unchecked. A search with twice the effort, from another seed, found a lower form, by over 0.05 eV a cell, in 3 of 35 of the dopants' depths that keep their phase. The largest gain was 1.05 eV a cell, or 70% of their mean solution energy."], "members": [{"member": "2 N for O and 1 O vacancy", "note": "Its record lists doubts. With the dopants in the middle, the bonds of a face's layer change by 0.31 Å, though the film passes our mark, so the values that count from it include that rearrangement.", "r²SCAN+rVV10": -0.154, "r²SCAN": -0.112, "PBEsol": -0.111, "LDA": -0.19, "one-shot HSE06": -0.09}, {"member": "1 Sr for Hf and 1 O vacancy", "note": "Its record lists doubts. With the dopants in the middle, the bonds of a face's layer change by 0.37 Å, though the film passes our mark, so the values that count from it include that rearrangement.", "r²SCAN+rVV10": -1.105, "r²SCAN": -1.005, "PBEsol": -0.839, "LDA": -0.857, "one-shot HSE06": -0.891}, {"member": "1 La for Hf and 1 interstitial H", "note": "Its record lists doubts.", "r²SCAN+rVV10": -1.799, "r²SCAN": -1.767, "PBEsol": -1.497, "LDA": -1.516, "one-shot HSE06": -1.783}, {"member": "2 Gd for Hf and 1 O vacancy", "note": "Its record lists doubts. With the dopants in the middle, the bonds of a face's layer change by 0.31 Å, though the film passes our mark, so the values that count from it include that rearrangement.", "r²SCAN+rVV10": -0.026, "r²SCAN": 0.066, "PBEsol": 0.068, "LDA": -0.057, "one-shot HSE06": 0.112}, {"member": "2 La for Hf and 1 O vacancy", "note": "Its record lists doubts.", "r²SCAN+rVV10": -0.751, "r²SCAN": -0.694, "PBEsol": -0.515, "LDA": -0.551, "one-shot HSE06": -0.59}, {"member": "2 Y for Hf and 1 O vacancy", "note": "Its record lists doubts. With the dopants in the middle, the bonds of a face's layer change by 0.31 Å, though the film passes our mark, so the values that count from it include that rearrangement.", "r²SCAN+rVV10": -0.014, "r²SCAN": 0.088, "PBEsol": 0.063, "LDA": -0.072, "one-shot HSE06": 0.156}, {"member": "1 Ge for Hf", "note": "Its record lists doubts.", "r²SCAN+rVV10": -0.636, "r²SCAN": -0.62, "PBEsol": -0.601, "LDA": -0.681, "one-shot HSE06": -0.763}, {"member": "1 Si for Hf", "note": "Its record lists doubts.", "r²SCAN+rVV10": -1.041, "r²SCAN": -1.089, "PBEsol": -0.914, "LDA": -0.94, "one-shot HSE06": -1.292}, {"member": "1 Ti for Hf", "note": "Its record lists doubts.", "r²SCAN+rVV10": -0.657, "r²SCAN": -0.637, "PBEsol": -0.666, "LDA": -0.767, "one-shot HSE06": -0.723}], "agreement": {"margin": 0.03, "all methods": {"on_each_member's_sign": {"agree": 7, "disagree": 2}, "on_each_pair's_order": {"agree": 31, "disagree": 4, "too_close_to_tell": 1}}, "r²SCAN against r²SCAN+rVV10": {"on_each_member's_sign": {"agree": 7, "disagree": 0, "too_close_to_tell": 2}, "on_each_pair's_order": {"agree": 33, "disagree": 1, "too_close_to_tell": 2}, "mean_difference": 0.0459, "mean_absolute_difference_as_percent_of_the_mean_size": 8.2, "mean_absolute_difference_in_changes_between_members_as_percent_of_their_mean_size": 8.3}, "PBEsol against r²SCAN+rVV10": {"on_each_member's_sign": {"agree": 7, "disagree": 0, "too_close_to_tell": 2}, "on_each_pair's_order": {"agree": 31, "disagree": 3, "too_close_to_tell": 2}, "mean_difference": 0.13, "mean_absolute_difference_as_percent_of_the_mean_size": 19.2, "mean_absolute_difference_in_changes_between_members_as_percent_of_their_mean_size": 19.3}, "LDA against r²SCAN+rVV10": {"on_each_member's_sign": {"agree": 7, "disagree": 0, "too_close_to_tell": 2}, "on_each_pair's_order": {"agree": 31, "disagree": 3, "too_close_to_tell": 2}, "mean_difference": 0.0613, "mean_absolute_difference_as_percent_of_the_mean_size": 18.0, "mean_absolute_difference_in_changes_between_members_as_percent_of_their_mean_size": 25.4}, "one-shot HSE06 against r²SCAN+rVV10": {"on_each_member's_sign": {"agree": 7, "disagree": 0, "too_close_to_tell": 2}, "on_each_pair's_order": {"agree": 31, "disagree": 3, "too_close_to_tell": 2}, "mean_difference": 0.0354, "mean_absolute_difference_as_percent_of_the_mean_size": 19.5, "mean_absolute_difference_in_changes_between_members_as_percent_of_their_mean_size": 27.1}}}, {"quantity": "the segregation energy from the middle to the second layer, in eV for each atom of the first-named dopant", "methods_and_checks": ["Single points, in VASP unless another code is named, on r²SCAN+rVV10 structures that the learned potential PET-MAD searched, at 0 K with static nuclei. One-shot HSE06 is HSE06's energy and levels on r²SCAN+rVV10's orbitals, without self-consistency. Each member is in the lowest form that was found to keep its phase and its dopants' depth, and their sites in those needn't be alike. r²SCAN+rVV10's segregation energies, against 4 estimated from annealed surfaces (Y in ZrO2 and Al2O3, Ca in MgO and Mg in Al2O3): 143% off on average (our mark is 50%), and 3 are too large in size; 4 of 4 have the right sign. This missed our marks. Their trends across dopants, and the solution energies, are unchecked. A search with twice the effort, from another seed, found a lower form, by over 0.05 eV a cell, in 3 of 35 of the dopants' depths that keep their phase. The largest gain was 1.05 eV a cell, or 70% of their mean solution energy."], "members": [{"member": "2 N for O and 1 O vacancy", "note": "Its record lists doubts. With the dopants in the middle, the bonds of a face's layer change by 0.31 Å, though the film passes our mark, so the values that count from it include that rearrangement.", "r²SCAN+rVV10": -0.142, "r²SCAN": -0.116, "PBEsol": -0.109, "LDA": -0.122, "one-shot HSE06": -0.087}, {"member": "1 Sr for Hf and 1 O vacancy", "note": "Its record lists doubts. With the dopants in the middle, the bonds of a face's layer change by 0.37 Å, though the film passes our mark, so the values that count from it include that rearrangement.", "r²SCAN+rVV10": 0.24, "r²SCAN": 0.184, "PBEsol": 0.272, "LDA": 0.428, "one-shot HSE06": 0.17}, {"member": "1 La for Hf and 1 interstitial H", "note": "Its record lists doubts.", "r²SCAN+rVV10": -0.452, "r²SCAN": -0.486, "PBEsol": -0.463, "LDA": -0.439, "one-shot HSE06": -0.613}, {"member": "2 Gd for Hf and 1 O vacancy", "note": "Its record lists doubts. With the dopants in the middle, the bonds of a face's layer change by 0.31 Å, though the film passes our mark, so the values that count from it include that rearrangement.", "r²SCAN+rVV10": -0.11, "r²SCAN": -0.141, "PBEsol": -0.12, "LDA": -0.033, "one-shot HSE06": -0.174}, {"member": "2 La for Hf and 1 O vacancy", "note": "Its record lists doubts.", "r²SCAN+rVV10": -0.526, "r²SCAN": -0.561, "PBEsol": -0.473, "LDA": -0.397, "one-shot HSE06": -0.606}, {"member": "2 Y for Hf and 1 O vacancy", "note": "Its record lists doubts. With the dopants in the middle, the bonds of a face's layer change by 0.31 Å, though the film passes our mark, so the values that count from it include that rearrangement.", "r²SCAN+rVV10": -0.009, "r²SCAN": -0.038, "PBEsol": -0.02, "LDA": 0.073, "one-shot HSE06": -0.078}, {"member": "1 Ge for Hf", "note": "Its record lists doubts.", "r²SCAN+rVV10": -0.458, "r²SCAN": -0.46, "PBEsol": -0.443, "LDA": -0.548, "one-shot HSE06": -0.56}, {"member": "1 Si for Hf", "note": "Its record lists doubts.", "r²SCAN+rVV10": -0.904, "r²SCAN": -0.913, "PBEsol": -0.848, "LDA": -0.933, "one-shot HSE06": -1.002}, {"member": "1 Ti for Hf", "note": "Its record lists doubts.", "r²SCAN+rVV10": -0.364, "r²SCAN": -0.352, "PBEsol": -0.367, "LDA": -0.456, "one-shot HSE06": -0.454}], "agreement": {"margin": 0.03, "all methods": {"on_each_member's_sign": {"agree": 8, "disagree": 1}, "on_each_pair's_order": {"agree": 29, "disagree": 5, "too_close_to_tell": 2}}, "r²SCAN against r²SCAN+rVV10": {"on_each_member's_sign": {"agree": 8, "disagree": 0, "too_close_to_tell": 1}, "on_each_pair's_order": {"agree": 34, "disagree": 0, "too_close_to_tell": 2}, "mean_difference": -0.0176, "mean_absolute_difference_as_percent_of_the_mean_size": 7.3, "mean_absolute_difference_in_changes_between_members_as_percent_of_their_mean_size": 7.8}, "PBEsol against r²SCAN+rVV10": {"on_each_member's_sign": {"agree": 8, "disagree": 0, "too_close_to_tell": 1}, "on_each_pair's_order": {"agree": 32, "disagree": 0, "too_close_to_tell": 4}, "mean_difference": 0.0171, "mean_absolute_difference_as_percent_of_the_mean_size": 7.0, "mean_absolute_difference_in_changes_between_members_as_percent_of_their_mean_size": 8.1}, "LDA against r²SCAN+rVV10": {"on_each_member's_sign": {"agree": 8, "disagree": 0, "too_close_to_tell": 1}, "on_each_pair's_order": {"agree": 31, "disagree": 3, "too_close_to_tell": 2}, "mean_difference": 0.0331, "mean_absolute_difference_as_percent_of_the_mean_size": 22.5, "mean_absolute_difference_in_changes_between_members_as_percent_of_their_mean_size": 28.9}, "one-shot HSE06 against r²SCAN+rVV10": {"on_each_member's_sign": {"agree": 8, "disagree": 0, "too_close_to_tell": 1}, "on_each_pair's_order": {"agree": 32, "disagree": 1, "too_close_to_tell": 3}, "mean_difference": -0.0754, "mean_absolute_difference_as_percent_of_the_mean_size": 24.6, "mean_absolute_difference_in_changes_between_members_as_percent_of_their_mean_size": 14.8}}}, {"quantity": "the segregation energy from the second to the top layer, in eV for each atom of the first-named dopant", "methods_and_checks": ["Single points, in VASP unless another code is named, on r²SCAN+rVV10 structures that the learned potential PET-MAD searched, at 0 K with static nuclei. One-shot HSE06 is HSE06's energy and levels on r²SCAN+rVV10's orbitals, without self-consistency. Each member is in the lowest form that was found to keep its phase and its dopants' depth, and their sites in those needn't be alike. r²SCAN+rVV10's segregation energies, against 4 estimated from annealed surfaces (Y in ZrO2 and Al2O3, Ca in MgO and Mg in Al2O3): 143% off on average (our mark is 50%), and 3 are too large in size; 4 of 4 have the right sign. This missed our marks. Their trends across dopants, and the solution energies, are unchecked. A search with twice the effort, from another seed, found a lower form, by over 0.05 eV a cell, in 3 of 35 of the dopants' depths that keep their phase. The largest gain was 1.05 eV a cell, or 70% of their mean solution energy."], "members": [{"member": "2 N for O and 1 O vacancy", "note": "Its record lists doubts. With the dopants in the middle, the bonds of a face's layer change by 0.31 Å, though the film passes our mark, so the values that count from it include that rearrangement.", "r²SCAN+rVV10": -0.012, "r²SCAN": 0.004, "PBEsol": -0.002, "LDA": -0.068, "one-shot HSE06": -0.003}, {"member": "1 Sr for Hf and 1 O vacancy", "note": "Its record lists doubts. With the dopants in the middle, the bonds of a face's layer change by 0.37 Å, though the film passes our mark, so the values that count from it include that rearrangement.", "r²SCAN+rVV10": -1.345, "r²SCAN": -1.188, "PBEsol": -1.111, "LDA": -1.284, "one-shot HSE06": -1.06}, {"member": "1 La for Hf and 1 interstitial H", "note": "Its record lists doubts.", "r²SCAN+rVV10": -1.347, "r²SCAN": -1.281, "PBEsol": -1.034, "LDA": -1.078, "one-shot HSE06": -1.17}, {"member": "2 Gd for Hf and 1 O vacancy", "note": "Its record lists doubts. With the dopants in the middle, the bonds of a face's layer change by 0.31 Å, though the film passes our mark, so the values that count from it include that rearrangement.", "r²SCAN+rVV10": 0.084, "r²SCAN": 0.207, "PBEsol": 0.188, "LDA": -0.024, "one-shot HSE06": 0.285}, {"member": "2 La for Hf and 1 O vacancy", "note": "Its record lists doubts.", "r²SCAN+rVV10": -0.224, "r²SCAN": -0.133, "PBEsol": -0.042, "LDA": -0.154, "one-shot HSE06": 0.017}, {"member": "2 Y for Hf and 1 O vacancy", "note": "Its record lists doubts. With the dopants in the middle, the bonds of a face's layer change by 0.31 Å, though the film passes our mark, so the values that count from it include that rearrangement.", "r²SCAN+rVV10": -0.005, "r²SCAN": 0.126, "PBEsol": 0.083, "LDA": -0.145, "one-shot HSE06": 0.234}, {"member": "1 Ge for Hf", "note": "Its record lists doubts.", "r²SCAN+rVV10": -0.179, "r²SCAN": -0.159, "PBEsol": -0.158, "LDA": -0.133, "one-shot HSE06": -0.202}, {"member": "1 Si for Hf", "note": "Its record lists doubts.", "r²SCAN+rVV10": -0.137, "r²SCAN": -0.176, "PBEsol": -0.066, "LDA": -0.007, "one-shot HSE06": -0.291}, {"member": "1 Ti for Hf", "note": "Its record lists doubts.", "r²SCAN+rVV10": -0.293, "r²SCAN": -0.285, "PBEsol": -0.299, "LDA": -0.311, "one-shot HSE06": -0.268}], "agreement": {"margin": 0.03, "all methods": {"on_each_member's_sign": {"agree": 4, "disagree": 1, "too_close_to_tell": 4}, "on_each_pair's_order": {"agree": 24, "disagree": 7, "too_close_to_tell": 5}}, "r²SCAN against r²SCAN+rVV10": {"on_each_member's_sign": {"agree": 7, "disagree": 0, "too_close_to_tell": 2}, "on_each_pair's_order": {"agree": 31, "disagree": 1, "too_close_to_tell": 4}, "mean_difference": 0.0637, "mean_absolute_difference_as_percent_of_the_mean_size": 18.0, "mean_absolute_difference_in_changes_between_members_as_percent_of_their_mean_size": 13.8}, "PBEsol against r²SCAN+rVV10": {"on_each_member's_sign": {"agree": 7, "disagree": 0, "too_close_to_tell": 2}, "on_each_pair's_order": {"agree": 32, "disagree": 1, "too_close_to_tell": 3}, "mean_difference": 0.113, "mean_absolute_difference_as_percent_of_the_mean_size": 28.4, "mean_absolute_difference_in_changes_between_members_as_percent_of_their_mean_size": 22.2}, "LDA against r²SCAN+rVV10": {"on_each_member's_sign": {"agree": 5, "disagree": 0, "too_close_to_tell": 4}, "on_each_pair's_order": {"agree": 28, "disagree": 2, "too_close_to_tell": 6}, "mean_difference": 0.0282, "mean_absolute_difference_as_percent_of_the_mean_size": 24.8, "mean_absolute_difference_in_changes_between_members_as_percent_of_their_mean_size": 25.8}, "one-shot HSE06 against r²SCAN+rVV10": {"on_each_member's_sign": {"agree": 6, "disagree": 0, "too_close_to_tell": 3}, "on_each_pair's_order": {"agree": 29, "disagree": 3, "too_close_to_tell": 4}, "mean_difference": 0.111, "mean_absolute_difference_as_percent_of_the_mean_size": 37.3, "mean_absolute_difference_in_changes_between_members_as_percent_of_their_mean_size": 30.6}}}, {"quantity": "the change in the top's vacuum level over the bottom's, with the dopants in the top layer, in eV", "methods_and_checks": ["Single points, in VASP unless another code is named, on r²SCAN+rVV10 structures that the learned potential PET-MAD searched, at 0 K with static nuclei. One-shot HSE06 is HSE06's energy and levels on r²SCAN+rVV10's orbitals, without self-consistency. Each member is in the lowest form that was found to keep its phase and its dopants' depth, and their sites in those needn't be alike. It hasn't been checked against measurements. A search with twice the effort, from another seed, found a lower form, by over 0.05 eV a cell, in 3 of 35 of the dopants' depths that keep their phase. The largest gain was 1.05 eV a cell, or 70% of their mean solution energy. A doped film often has several nearly tied forms, and which is lowest can change the vacuum's step by 1 eV, or as much as its whole size."], "members": [{"member": "2 N for O and 1 O vacancy", "note": "Its record lists doubts. With the dopants in the middle, the bonds of a face's layer change by 0.31 Å, though the film passes our mark, so the values that count from it include that rearrangement.", "r²SCAN+rVV10": -1.03, "r²SCAN": -1.04, "PBEsol": -0.94, "LDA": -0.94}, {"member": "1 Sr for Hf and 1 O vacancy", "note": "Its record lists doubts. With the dopants in the middle, the bonds of a face's layer change by 0.37 Å, though the film passes our mark, so the values that count from it include that rearrangement.", "r²SCAN+rVV10": -1.51, "r²SCAN": -1.52, "PBEsol": -1.41, "LDA": -1.41}, {"member": "1 La for Hf and 1 interstitial H", "note": "Its record lists doubts.", "r²SCAN+rVV10": -1.77, "r²SCAN": -1.77, "PBEsol": -1.69, "LDA": -1.71}, {"member": "2 Gd for Hf and 1 O vacancy", "note": "Its record lists doubts. With the dopants in the middle, the bonds of a face's layer change by 0.31 Å, though the film passes our mark, so the values that count from it include that rearrangement.", "r²SCAN+rVV10": -1.77, "r²SCAN": -1.78, "PBEsol": -1.63, "LDA": -1.63}, {"member": "2 La for Hf and 1 O vacancy", "note": "Its record lists doubts.", "r²SCAN+rVV10": -2.21, "r²SCAN": -2.22, "PBEsol": -2.06, "LDA": -2.06}, {"member": "2 Y for Hf and 1 O vacancy", "note": "Its record lists doubts. With the dopants in the middle, the bonds of a face's layer change by 0.31 Å, though the film passes our mark, so the values that count from it include that rearrangement.", "r²SCAN+rVV10": -1.66, "r²SCAN": -1.67, "PBEsol": -1.54, "LDA": -1.53}, {"member": "1 Ge for Hf", "note": "Its record lists doubts.", "r²SCAN+rVV10": -0.25, "r²SCAN": -0.24, "PBEsol": -0.23, "LDA": -0.23}, {"member": "1 Si for Hf", "note": "Its record lists doubts.", "r²SCAN+rVV10": -0.17, "r²SCAN": -0.16, "PBEsol": -0.15, "LDA": -0.15}, {"member": "1 Ti for Hf", "note": "Its record lists doubts.", "r²SCAN+rVV10": -0.18, "r²SCAN": -0.18, "PBEsol": -0.17, "LDA": -0.17}], "agreement": {"margin": 0.05, "all methods": {"on_each_member's_sign": {"agree": 9, "disagree": 0}, "on_each_pair's_order": {"agree": 34, "disagree": 0, "too_close_to_tell": 2}}, "r²SCAN against r²SCAN+rVV10": {"on_each_member's_sign": {"agree": 9, "disagree": 0}, "on_each_pair's_order": {"agree": 34, "disagree": 0, "too_close_to_tell": 2}, "mean_difference": -0.00333, "mean_absolute_difference_as_percent_of_the_mean_size": 0.7, "mean_absolute_difference_in_changes_between_members_as_percent_of_their_mean_size": 1.0}, "PBEsol against r²SCAN+rVV10": {"on_each_member's_sign": {"agree": 9, "disagree": 0}, "on_each_pair's_order": {"agree": 34, "disagree": 0, "too_close_to_tell": 2}, "mean_difference": 0.0811, "mean_absolute_difference_as_percent_of_the_mean_size": 6.9, "mean_absolute_difference_in_changes_between_members_as_percent_of_their_mean_size": 6.9}, "LDA against r²SCAN+rVV10": {"on_each_member's_sign": {"agree": 9, "disagree": 0}, "on_each_pair's_order": {"agree": 34, "disagree": 0, "too_close_to_tell": 2}, "mean_difference": 0.08, "mean_absolute_difference_as_percent_of_the_mean_size": 6.8, "mean_absolute_difference_in_changes_between_members_as_percent_of_their_mean_size": 7.1}}}, {"quantity": "the solution energy in the middle, against the dopants' and the host's own compounds, in eV for each atom of the first-named dopant", "methods_and_checks": ["Single points, in VASP unless another code is named, on r²SCAN+rVV10 structures that the learned potential PET-MAD searched, at 0 K with static nuclei. One-shot HSE06 is HSE06's energy and levels on r²SCAN+rVV10's orbitals, without self-consistency. Each member is in the lowest form that was found to keep its phase and its dopants' depth, and their sites in those needn't be alike. r²SCAN+rVV10's segregation energies, against 4 estimated from annealed surfaces (Y in ZrO2 and Al2O3, Ca in MgO and Mg in Al2O3): 143% off on average (our mark is 50%), and 3 are too large in size; 4 of 4 have the right sign. This missed our marks. Their trends across dopants, and the solution energies, are unchecked. A search with twice the effort, from another seed, found a lower form, by over 0.05 eV a cell, in 3 of 35 of the dopants' depths that keep their phase. The largest gain was 1.05 eV a cell, or 70% of their mean solution energy."], "members": [{"member": "1 Sr for Hf and 1 O vacancy", "note": "Its record lists doubts. With the dopants in the middle, the bonds of a face's layer change by 0.37 Å, though the film passes our mark, so the values that count from it include that rearrangement.", "r²SCAN+rVV10": -0.197, "r²SCAN": -0.214, "PBEsol": -0.277, "LDA": -0.337, "one-shot HSE06": -0.227}, {"member": "2 Gd for Hf and 1 O vacancy", "note": "Its record lists doubts. With the dopants in the middle, the bonds of a face's layer change by 0.31 Å, though the film passes our mark, so the values that count from it include that rearrangement.", "r²SCAN+rVV10": -0.174, "r²SCAN": -0.162, "PBEsol": -0.189, "LDA": -0.241, "one-shot HSE06": -0.154}, {"member": "2 La for Hf and 1 O vacancy", "note": "Its record lists doubts.", "r²SCAN+rVV10": 0.08, "r²SCAN": 0.081, "PBEsol": -0.03, "LDA": -0.101, "one-shot HSE06": 0.027}, {"member": "2 Y for Hf and 1 O vacancy", "note": "Its record lists doubts. With the dopants in the middle, the bonds of a face's layer change by 0.31 Å, though the film passes our mark, so the values that count from it include that rearrangement.", "r²SCAN+rVV10": -0.143, "r²SCAN": -0.141, "PBEsol": -0.158, "LDA": -0.198, "one-shot HSE06": -0.142}, {"member": "1 Ge for Hf", "note": "Its record lists doubts.", "r²SCAN+rVV10": 0.336, "r²SCAN": 0.284, "PBEsol": 0.277, "LDA": 0.44, "one-shot HSE06": 0.364}, {"member": "1 Si for Hf", "note": "Its record lists doubts.", "r²SCAN+rVV10": 0.78, "r²SCAN": 0.884, "PBEsol": 0.693, "LDA": 0.653, "one-shot HSE06": 1.084}, {"member": "1 Ti for Hf", "note": "Its record lists doubts.", "r²SCAN+rVV10": 0.029, "r²SCAN": 0.017, "PBEsol": 0.061, "LDA": 0.188, "one-shot HSE06": 0.132}], "agreement": {"margin": 0.03, "all methods": {"on_each_member's_sign": {"agree": 5, "disagree": 1, "too_close_to_tell": 1}, "on_each_pair's_order": {"agree": 18, "disagree": 1, "too_close_to_tell": 2}}, "r²SCAN against r²SCAN+rVV10": {"on_each_member's_sign": {"agree": 6, "disagree": 0, "too_close_to_tell": 1}, "on_each_pair's_order": {"agree": 19, "disagree": 0, "too_close_to_tell": 2}, "mean_difference": 0.00543, "mean_absolute_difference_as_percent_of_the_mean_size": 11.5, "mean_absolute_difference_in_changes_between_members_as_percent_of_their_mean_size": 12.9}, "PBEsol against r²SCAN+rVV10": {"on_each_member's_sign": {"agree": 5, "disagree": 0, "too_close_to_tell": 2}, "on_each_pair's_order": {"agree": 19, "disagree": 1, "too_close_to_tell": 1}, "mean_difference": -0.0477, "mean_absolute_difference_as_percent_of_the_mean_size": 22.9, "mean_absolute_difference_in_changes_between_members_as_percent_of_their_mean_size": 15.2}, "LDA against r²SCAN+rVV10": {"on_each_member's_sign": {"agree": 5, "disagree": 1, "too_close_to_tell": 1}, "on_each_pair's_order": {"agree": 19, "disagree": 1, "too_close_to_tell": 1}, "mean_difference": -0.0439, "mean_absolute_difference_as_percent_of_the_mean_size": 47.9, "mean_absolute_difference_in_changes_between_members_as_percent_of_their_mean_size": 37.9}, "one-shot HSE06 against r²SCAN+rVV10": {"on_each_member's_sign": {"agree": 5, "disagree": 0, "too_close_to_tell": 2}, "on_each_pair's_order": {"agree": 18, "disagree": 1, "too_close_to_tell": 2}, "mean_difference": 0.0533, "mean_absolute_difference_as_percent_of_the_mean_size": 31.0, "mean_absolute_difference_in_changes_between_members_as_percent_of_their_mean_size": 32.7}}}, {"quantity": "the solution energy in the top layer, against the dopants' and the host's own compounds, in eV for each atom of the first-named dopant", "methods_and_checks": ["Single points, in VASP unless another code is named, on r²SCAN+rVV10 structures that the learned potential PET-MAD searched, at 0 K with static nuclei. One-shot HSE06 is HSE06's energy and levels on r²SCAN+rVV10's orbitals, without self-consistency. Each member is in the lowest form that was found to keep its phase and its dopants' depth, and their sites in those needn't be alike. r²SCAN+rVV10's segregation energies, against 4 estimated from annealed surfaces (Y in ZrO2 and Al2O3, Ca in MgO and Mg in Al2O3): 143% off on average (our mark is 50%), and 3 are too large in size; 4 of 4 have the right sign. This missed our marks. Their trends across dopants, and the solution energies, are unchecked. A search with twice the effort, from another seed, found a lower form, by over 0.05 eV a cell, in 3 of 35 of the dopants' depths that keep their phase. The largest gain was 1.05 eV a cell, or 70% of their mean solution energy."], "members": [{"member": "1 Sr for Hf and 1 O vacancy", "note": "Its record lists doubts. With the dopants in the middle, the bonds of a face's layer change by 0.37 Å, though the film passes our mark, so the values that count from it include that rearrangement.", "r²SCAN+rVV10": -1.302, "r²SCAN": -1.219, "PBEsol": -1.116, "LDA": -1.194, "one-shot HSE06": -1.118}, {"member": "2 Gd for Hf and 1 O vacancy", "note": "Its record lists doubts. With the dopants in the middle, the bonds of a face's layer change by 0.31 Å, though the film passes our mark, so the values that count from it include that rearrangement.", "r²SCAN+rVV10": -0.2, "r²SCAN": -0.096, "PBEsol": -0.121, "LDA": -0.298, "one-shot HSE06": -0.043}, {"member": "2 La for Hf and 1 O vacancy", "note": "Its record lists doubts.", "r²SCAN+rVV10": -0.67, "r²SCAN": -0.612, "PBEsol": -0.546, "LDA": -0.652, "one-shot HSE06": -0.563}, {"member": "2 Y for Hf and 1 O vacancy", "note": "Its record lists doubts. With the dopants in the middle, the bonds of a face's layer change by 0.31 Å, though the film passes our mark, so the values that count from it include that rearrangement.", "r²SCAN+rVV10": -0.157, "r²SCAN": -0.054, "PBEsol": -0.095, "LDA": -0.269, "one-shot HSE06": 0.014}, {"member": "1 Ge for Hf", "note": "Its record lists doubts.", "r²SCAN+rVV10": -0.301, "r²SCAN": -0.336, "PBEsol": -0.324, "LDA": -0.24, "one-shot HSE06": -0.399}, {"member": "1 Si for Hf", "note": "Its record lists doubts.", "r²SCAN+rVV10": -0.261, "r²SCAN": -0.205, "PBEsol": -0.221, "LDA": -0.287, "one-shot HSE06": -0.208}, {"member": "1 Ti for Hf", "note": "Its record lists doubts.", "r²SCAN+rVV10": -0.628, "r²SCAN": -0.62, "PBEsol": -0.605, "LDA": -0.579, "one-shot HSE06": -0.591}], "agreement": {"margin": 0.03, "all methods": {"on_each_member's_sign": {"agree": 6, "disagree": 0, "too_close_to_tell": 1}, "on_each_pair's_order": {"agree": 14, "disagree": 3, "too_close_to_tell": 4}}, "r²SCAN against r²SCAN+rVV10": {"on_each_member's_sign": {"agree": 7, "disagree": 0}, "on_each_pair's_order": {"agree": 20, "disagree": 0, "too_close_to_tell": 1}, "mean_difference": 0.0539, "mean_absolute_difference_as_percent_of_the_mean_size": 12.7, "mean_absolute_difference_in_changes_between_members_as_percent_of_their_mean_size": 13.4}, "PBEsol against r²SCAN+rVV10": {"on_each_member's_sign": {"agree": 7, "disagree": 0}, "on_each_pair's_order": {"agree": 19, "disagree": 1, "too_close_to_tell": 1}, "mean_difference": 0.0701, "mean_absolute_difference_as_percent_of_the_mean_size": 15.3, "mean_absolute_difference_in_changes_between_members_as_percent_of_their_mean_size": 18.3}, "LDA against r²SCAN+rVV10": {"on_each_member's_sign": {"agree": 7, "disagree": 0}, "on_each_pair's_order": {"agree": 15, "disagree": 2, "too_close_to_tell": 4}, "mean_difference": 0.0, "mean_absolute_difference_as_percent_of_the_mean_size": 13.4, "mean_absolute_difference_in_changes_between_members_as_percent_of_their_mean_size": 22.2}, "one-shot HSE06 against r²SCAN+rVV10": {"on_each_member's_sign": {"agree": 6, "disagree": 0, "too_close_to_tell": 1}, "on_each_pair's_order": {"agree": 20, "disagree": 0, "too_close_to_tell": 1}, "mean_difference": 0.0873, "mean_absolute_difference_as_percent_of_the_mean_size": 22.9, "mean_absolute_difference_in_changes_between_members_as_percent_of_their_mean_size": 25.7}}}]}